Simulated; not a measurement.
{"formula": "Y2Hf2O5S2", "space_group": "I4/mmm", "property": "band gap", "method": {"name": "HSE06, without phonons or spin–orbit coupling, but for the values that name the coupling", "program": "dft", "known_error": "In our tests on 150 semiconductors to which it gave 1 to 4 eV, HSE06 missed the measured gap by 0.3 eV on average, and was up to about 1 eV too narrow in ionic ones."}, "notes": ["The change that spin–orbit coupling makes to the gap is from HSE06 made self-consistent with it.", "Coordinates of k are in the reciprocal axes of the conventional cell."], "values": {"band_gap_eV": 3.54, "gap_type": "direct", "valence_top_at": "zone-boundary point k = (0, 0, 1)", "conduction_bottom_at": "zone-boundary point k = (0, 0, 1)", "least_direct_gap_eV": 3.54, "band_gap_with_spin_orbit_eV": 3.49, "least_direct_gap_with_spin_orbit_eV": 3.49}, "structure": {"cell": {"a": 3.91, "c": 23.669}, "sites": [["Y", "4e", 0, 0, 0.328], ["Hf", "4e", 0, 0, 0.0821], ["O", "2a", 0, 0, 0], ["O", "8g", 0, 0.5, 0.1071], ["S", "4e", 0, 0, 0.2073]], "relaxed_in": "r²SCAN", "starting_structure": "a calculated one from the Alexandria database"}, "ground_state": {"method": "r²SCAN", "program": "dft", "energy_above_hull_meV_per_atom": 26, "band_gap_eV": 2.98, "band_gap_with_spin_orbit_eV": 2.94, "magnetic_order": "none"}, "notes_on_the_results": {"notes": ["The valence bands are as high at Γ, to within 0.01 eV."]}, "run_times": {"this_property": ["HSE06 single point with band energies, 2 runs (11 atoms, bands at 1 k-point): 10 s (25 k-points) and 16 s (49 k-points) on 16 vCPUs (AMD EPYC).", "HSE06+SOC single point with band energies (11 atoms, 25 k-points, bands at 1 k-point): 71 s on 16 vCPUs (AMD EPYC).", "Together these used 26 vCPU-minutes."]}}